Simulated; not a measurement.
{"formula": "HfSnF6", "space_group": "P2/c", "property": "band gap", "method": {"name": "HSE06, without phonons or spin–orbit coupling, but for the values that name the coupling", "program": "dft"}, "notes": ["The change that spin–orbit coupling makes to the gap is from HSE06 made self-consistent with it.", "Coordinates of k are in the reciprocal axes of the conventional cell."], "caution": "The crystal's structure or ground state is in some doubt; see the notes after the results.", "structure": {"cell": {"a": 6.585, "b": 5.128, "c": 7.276, "beta": 119.88}, "sites": [["Hf", "2e", 0, 0.0206, 0.25], ["Sn", "2f", 0.5, 0.5297, 0.25], ["F", "4g", 0.1072, 0.1939, 0.0266], ["F", "4g", 0.2343, 0.3066, 0.4151], ["F", "4g", 0.3067, 0.1682, 0.81]], "relaxed_in": "r²SCAN+rVV10", "starting_structure": "a guess, made by putting other elements into another crystal's structure, and relaxing or resizing it with learned potentials"}, "values": {"band_gap_eV": 5.19, "gap_type": "direct", "valence_top_at": "zone-boundary point k = (0.5, 0.5, 0)", "conduction_bottom_at": "zone-boundary point k = (0.5, 0.5, 0)", "least_direct_gap_eV": 5.19, "band_gap_with_spin_orbit_eV": 5.15, "least_direct_gap_with_spin_orbit_eV": 5.15}, "ground_state": {"method": "r²SCAN+rVV10", "program": "dft", "energy_above_hull_meV_per_atom": 0, "band_gap_eV": 4.42, "band_gap_with_spin_orbit_eV": 4.37, "magnetic_order": "none"}, "notes_on_the_results": {"notes": ["The remaining notes are on the crystal's structure and ground state.", "Learned potentials relaxed some other structures of this formula and put them higher, and DFT didn't calculate them, so one may still be lower."], "on_the_method": {"known_error": "In our tests on ten ionic halides to which it gave 4 to 6 eV, HSE06 was 1.1 to 2.6 eV narrower than the measured band gap."}}, "run_times": {"this_property": ["HSE06 single point with band energies, 2 runs (16 atoms): 15 s (24 k-points, bands at 1 k-point) and 16 s (30 k-points, bands at 6 k-points) on 16 vCPUs (AMD EPYC).", "HSE06+SOC single point with band energies (16 atoms, 24 k-points, bands at 1 k-point): 75 s on 16 vCPUs (AMD EPYC).", "Together these used 28 vCPU-minutes."]}}